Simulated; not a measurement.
{"formula": "C5H4BrCl2CuN", "space_group": "C2/c", "property": "effective masses", "method": {"name": "r²SCAN+rVV10 without spin–orbit coupling or phonons, as the bare bands' conductivity masses, averaged over each edge's carriers at 300 K", "program": "The DFT code and BoltzTraP2 26.3.1"}, "notes": ["A carrier's mass is the harmonic mean over directions.", "The distance to the next band is the least at one k-point, among the states within 0.1 eV of the edge.", "The moments are held in their order, which a real crystal may have lost at 300 K. Another order, even of nearly the same energy, can halve or double a heavy mass.", "Values are capped at 50 mₑ. A heavier mass is only rough, and the interpolation's noise can make it far too light.", "Coordinates of k are in the reciprocal axes of the conventional cell.", "The remaining notes are on the crystal's structure and ground state.", "r²SCAN binds monovalent Cu in halides too weakly against divalent Cu and the metal, by 0.3 to 0.5 eV for each Cu atom in our tests against measurement. So it makes the real CuCl, CuBr and CuI unstable, and halides with less Cu too stable.", "Without a U, the gap in r²SCAN+rVV10 of a compound with moments on an open d shell can be several times too narrow.", "r²SCAN+rVV10 can choose the wrong magnetic order, or give one to a crystal that really has none."], "caution": "Some of these results are doubtful; see the notes after them.", "values": {"electron_mass_mₑ": "over 50", "electron_masses_by_direction_mₑ": {"at 18° from c": "over 50", "along b": "over 50", "at 18° from the normal to the bc plane": "over 50"}, "electron_density_of_states_mass_mₑ": 20, "effective_density_of_conduction_states_at_300_K_per_cm3": 2.2e+21, "conduction_bottom_at": "Γ", "distance_to_the_next_conduction_band_of_its_spin_eV": 0.0, "hole_mass_mₑ": "over 50", "hole_masses_by_direction_mₑ": {"at 20° from [101]": "over 50", "along b": "over 50", "at 5° from [10−1]": "over 50"}, "hole_density_of_states_mass_mₑ": 17, "effective_density_of_valence_states_at_300_K_per_cm3": 1.8e+21, "valence_top_at": "zone-boundary point k = (0.5, 0.5, −0.5)", "distance_to_the_next_valence_band_of_its_spin_eV": 0.1}, "structure": {"cell": {"a": 15.615, "b": 9.003, "c": 11.999, "beta": 102.51}, "sites": [["N", "8f", 0.1045, 0.248, 0.0682], ["H", "8f", -0.0033, 0.2037, 0.9403], ["H", "8f", 0.0676, -0.01, 0.8618], ["H", "8f", 0.2238, 0.0722, 0.4523], ["H", "8f", 0.199, 0.4216, 0.8817], ["Cu", "8f", 0.0438, 0.4149, 0.1303], ["C", "8f", 0.0632, 0.1691, 0.9772], ["C", "8f", 0.1033, 0.0521, 0.9344], ["C", "8f", 0.1866, 0.2117, 0.1174], ["C", "8f", 0.1896, 0.0169, 0.985], ["C", "8f", 0.2331, 0.0994, 0.0779], ["Br", "8f", 0.2398, 0.3204, 0.2485], ["Cl", "4e", 0, 0.2432, 0.25], ["Cl", "4e", 0, 0.5867, 0.25], ["Cl", "8f", 0.1006, 0.413, 0.528]], "relaxed_in": "r²SCAN+rVV10", "starting_structure": "a measured one from the Crystallography Open Database"}, "ground_state": {"method": "r²SCAN+rVV10", "program": "dft", "energy_above_hull_meV_per_atom": 272, "magnetic_order": "antiferromagnetic"}, "notes_on_the_results": {"notes": ["The conduction band comes within 0.02 eV of its bottom at a point near k = (0.25, 0.28, −0.17) too.", "Electrons, whose edge lies at Γ: 61 mₑ at 18° from c, 100 along b and 200 at 18° from the normal to the bc plane, with a harmonic mean of 97. Their band comes within 0.02 eV of that edge at a point near k = (0.25, 0.28, −0.17), where the gap counts as direct. Their density-of-states mass, with all bands and valleys, is 19.6 mₑ. At the edge's own wavevector, the next band of its spin lies 0.05 eV higher. Among the states within 0.1 eV of the edge, that vertical distance falls to zero.", "The valence band comes within 0.02 eV of its top at a point near k = (0.25, 0.28, −0.17) too.", "Holes, whose edge lies at the zone-boundary point k = (0.5, 0.5, −0.5): 130 mₑ at 20° from [101], 550 along b and 720 at 5° from [10−1], with a harmonic mean of 280. Their band comes within 0.02 eV of that edge at a point near k = (0.25, 0.28, −0.17), where the gap counts as direct. Their density-of-states mass, with all bands and valleys, is 17.2 mₑ. At the edge's own wavevector, the next band of its spin lies 0.16 eV lower. Among the states within 0.1 eV of the edge, that vertical distance falls to about 0.10 eV.", "HSE06 puts the conduction bottom at zone-boundary point k = (0.5, 0.5, −0.5), so the electrons' masses may differ from these.", "HSE06 puts the valence top at Γ, so the holes' masses may differ from these.", "The gap of these bands, 1.31 eV, is well under HSE06's, 3.11, but HSE06 can overstate the gaps of such compounds, so either may be the nearer.", "A check of the slopes at some points suggests that the interpolation makes the electrons about 9% too heavy."], "on_the_method": {"known_error": "We have no test on magnets or on bands as narrow as its electrons' and holes', whose masses depend strongly on the functional, and whose real carriers often hop as small polarons."}}, "run_times": {"this_property": ["r²SCAN+rVV10 single point with band energies, 7 runs (56 atoms, 48 k-points, spin-polarised): from 54 s (bands at 2 k-points) to 3.4 min (bands at 160 k-points) on 16 vCPUs (AMD EPYC), summing to 18 min.", "BoltzTraP2, band interpolation and Boltzmann transport (56 atoms, 14 bands, 95 irreducible k-points): 4 s on 4 vCPUs (AMD EPYC).", "Together these used 4.7 vCPU-hours."]}}